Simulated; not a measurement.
{"formula": "ScNiGe", "space_group": "Pnma", "property": "a calculation that gave no result", "of": {"calculation": "a search for hops corrected by DFT", "settings": {"ion": "Ge", "by": "interstitial", "directions": 3}}, "method": {"name": "a search for hops corrected by DFT, for the crystal as relaxed in r²SCAN", "program": "UPET 0.3.1, and the DFT code"}, "caution": "The crystal's structure or ground state is in some doubt; see the notes after the results.", "structure": {"cell": {"a": 6.464, "b": 4.064, "c": 7.034}, "sites": [["Sc", "4c", 0.0063, 0.25, 0.2078], ["Ni", "4c", 0.3126, 0.25, 0.9207], ["Ge", "4c", 0.2044, 0.25, 0.5927]], "relaxed_in": "r²SCAN", "starting_structure": "a calculated one from the Materials Project"}, "ground_state": {"method": "r²SCAN", "program": "dft", "energy_above_hull_meV_per_atom": 0, "magnetic_order": "none"}, "notes_on_the_results": {"notes": ["No barrier is given for interstitial Ge in all three directions, since one candidate hop's saddle wasn't reached or wasn't sought, and the learned potential's rough energy halfway along it, 0.11 eV in this supercell, leaves open that this hop gives a lower path, once 0.05 eV is allowed for that energy's error. The search ran in the learned potential PET-MAD, in a supercell of 48 atoms that repeats every 9.6 Å, with the crystal's lattice held. The interstitial is neutral, since the crystal is a metal. As the potential relaxes it, without DFT, the interstitial can rest in several forms. Form A is at (0.17, 0.25, 0.88), with 1 Ni at 2.20 Å, 3 Ge at 2.35 to 2.70 Å and 3 Sc at 2.63 Å (1 atom of Ni has moved 1.3 Å). Form B, which is 0.12 eV higher, is a pair of Ge atoms 2.38 Å apart that share one Ge site (1 atom of Ni has moved 1.1 Å). Form C, which is 0.10 eV higher, is at (0.02, 0.75, 0.49), with 3 Ni at 2.24 to 2.41 Å, 3 Ge at 2.36 to 2.52 Å and 3 Sc at 2.60 to 2.77 Å (1 atom of Ni has moved 1.1 Å). In r²SCAN, with the potential's correction for the cell's size, form C is the lowest, and form B is 0.02 eV higher and form A is 0.06 eV higher. Energies are counted from the interstitial's lowest form, and the potential's values, with the same correction for the cell's size, are in brackets. Those values, all of the potential's other figures below and the lengths of the hops come from structures that the potential relaxed and DFT didn't. The potential's figures are counted from its own lowest form, which it puts 0.10 eV below the one that is lowest in r²SCAN. The interstitial's hops calculated in r²SCAN are one from form B to form B, in which 3 atoms move together, by 2.05, 0.83 and 0.83 Å, with its saddle at 1.19 eV (1.14); one from form C to form B, in which 2 atoms move together, by 2.06 and 0.83 Å, at 1.19 eV (1.15); one from form B to form A, in which 3 atoms move together, by 2.47, 2.05 and 0.83 Å, at 1.27 eV (1.17); one from form C to form A, in which 2 atoms move together, by 2.45 and 2.05 Å, at 1.27 eV (1.17). The potential's own energies, on structures that it relaxed and DFT didn't, give 1.17 eV. Taken as they stand, DFT's give a path in all three directions at 1.27 eV, which includes −0.03 eV for the cell's size, from structures that the potential relaxed and DFT didn't. That figure is at best an upper limit, and doesn't count as a value. The path also needs 1 other kind of hop, with a lower saddle, which only the potential calculated. In the supercell the potential has 1.13 eV for the saddle that limits its own easiest path, and on the same structures, with no atom moved, a second potential, PET-OMat, has 0.99 eV.", "The remaining notes are on the crystal's structure and ground state.", "Learned potentials relaxed some other structures of this formula and put them higher, and DFT didn't calculate them, so one may still be lower."]}, "run_times": {"this_calculation": ["The learned potential PET-MAD, relaxations and nudged elastic bands for an interstitial's hops, then single points of the smaller cell in PET-OMat (49 atoms, at least 20 paths, minima and saddles relaxed again with 289 atoms): 65 min on 16 vCPUs (AMD EPYC).", "The learned potential PET-MAD, finite-difference Hessian to precondition DFT's steps, 7 runs (49 atoms): 28 to 36 s each on 4 vCPUs (Intel Xeon), summing to 3.6 min.", "r²SCAN single point, 16 runs (49 atoms, 75 k-points): 76 s to 2.3 min each on 16 vCPUs (AMD EPYC), summing to 28 min.", "Together these used 25 vCPU-hours."]}}